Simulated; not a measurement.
{"title": "First ligand exchange, on amorphous InGaZnO₄ with 6.9 OH per nm²: SiH₄ binds at O–H and loses H as H₂", "sort": "first ligand exchange", "process": "Steps of this sort occur in a precursor's half-cycle of atomic layer deposition. These molecules and this surface are one of many combinations that were calculated for comparison, and need not be a working process.", "equation": "O–H* + SiH₄ → O–SiH₃* + H₂", "notation": "A star marks what is bound to the surface.", "surface": "amorphous InGaZnO₄ with 6.9 OH per nm²", "molecules": ["SiH₄, silane", "H₂, hydrogen"], "series": [{"series": "on several surfaces: SiH₄ binds at X–H and loses H as H₂", "what_changes": "the surface", "here": "amorphous InGaZnO₄ with 6.9 OH per nm²"}, {"series": "on amorphous InGaZnO₄ with 6.9 OH per nm²: SiL₄ binds at O–H and loses L as HL", "what_changes": "the ligand L", "here": "H"}], "method": {"slab": "The slab was cut from a glass that the learned potential PET-MAD-S 1.6 quenched from the melt, and that r²SCAN+rVV10 relaxed to zero stress. Its lower part is held, and carries three split water molecules. That potential placed the water, and annealed the slab, and r²SCAN+rVV10 then chose among several forms. This is one patch of 1.2 nm² of one glass, whose sites differ from each other and from other patches'. For this record DFT relaxed all but the 49 held atoms of the slab's 105 (Ga₁₂In₁₂Zn₁₂H₁₄O₅₅), in a periodic cell of 10.83 by 10.76 Å at 88° (1.16 nm²) that is 30 Å high. Any DFT that went into making the slab beforehand, as for its lattice constants, was done in our DFT code, another plane-wave PAW code.", "dft": "Plane-wave PAW DFT in VASP 6.6.1, with a cutoff of 500 eV, the Γ point alone, Gaussian smearing of 0.01 eV and a dipole correction. Each gas is one molecule in a box, at the same cutoff. The PAW datasets are VASP's Ga_d, H_GW, In_d, O_GW_new, Si and Zn_GW, whose projectors are applied in real space on slabs. Structures were converged on r²SCAN+rVV10's own forces, to 0.03 eV/Å unless a doubt says otherwise, by our optimiser, in which a learned potential only chooses the next point, or for some of this step's minima by a preconditioned L-BFGS on DFT's forces alone. Each energy is then a single point from a fresh start, with its total moment held at a whole number. Where a closed shell on a slab had orbitals that polarise easily, or a narrow gap, a start with opposed moments was tried too, and a triplet if that won, if the gap was narrow or, in r²SCAN+rVV10, if one atom had filled and empty levels close together. A molecule with a small gap was tried at other total moments. Other methods began from r²SCAN+rVV10's moments, and on a slab kept an open shell's total. The lowest state is given, and that search can miss a lower one. The values in HSE06-D3(BJ), rev-vdW-DF2 and RPBE are such single points on r²SCAN+rVV10's structures, and not those methods' own minima or saddles. RPBE has no dispersion term, so can put a state that dispersion binds, as it does a large adsorbed molecule, far too high. Short launches in RPBE start each run, seed its spins, and print the charges of r²SCAN+rVV10's orbitals, which they then hold still. Their energies and forces, of which VASP can warn, aren't used.", "search": "Paths were searched with the potential PET-MAD (PET-MAD-S 1.6, learned from r²SCAN without spin), with D3(BJ) added. From 22 choices of reacting atoms it relaxed 336 poses with the bonds half made, tried to climb from 51 of them to saddles, and drove the bonds from 30 other starts, and found 48 paths, repeats included. The choices were of these sorts: at an OH bonded to one Ga, with that group's own hydrogen; at an OH bonded to two Zn, with that group's own hydrogen; at an OH bonded to one Ga and one In, with that group's own hydrogen; at an OH bonded to one Ga, with the proton of a neighbour, an OH bonded to one Ga; at an OH bonded to two Zn, with the proton of a neighbour, an OH bonded to one In and one Zn; at an OH bonded to one Ga, with the proton of a neighbour, an OH bonded to two Zn; at an OH bonded to one Ga and one In, with the proton of a neighbour, an OH bonded to one Ga and one In. A second learned potential made 178 further searches for saddles and relaxed 200 poses of the adsorbed gas. The path that is given began as the second potential's proposal. 11 of the lowest paths were then tried in DFT. The record gives one that runs downhill from the gas if there is one, and otherwise the lowest, preferring those without side reactions. Each saddle has a negative curvature in DFT, and was followed down on both sides. A lower path, or another reaction altogether, may exist. Any barrier between the gas and the path's start wasn't searched for in DFT.", "zero_point_terms": "They are harmonic, from the vibrations of 8 atoms at and around the reacting bonds, with all the others held. Each is for r²SCAN+rVV10's own states, and needn't suit a method whose value is between others. DFT's are from central differences of 0.03 Å, which soften the turning of an X–H, so that a free H₂'s or HF's reads up to about 200i cm⁻¹. "}, "known_errors": ["This sort of step missed our check against measurements. Against 4 measured apparent activation energies, of silanes with silica's OH and of water with Al–CH₃, with zero-point terms added, r²SCAN+rVV10 was off by 0.27 eV on average (31% of their mean size), and too low in 2. On the same structures the error was 0.26 eV (30%) in HSE06-D3(BJ), 0.28 eV (33%) in rev-vdW-DF2, 0.48 eV (56%) in RPBE. Of 5 differences over 0.3 eV between those cases, r²SCAN+rVV10 had the right sign in 3, and was off by 0.45 eV (55%) on average. One reference was measured in supercritical CO₂, and one is our slope through two measured rates. No barrier of a metal precursor, or on a nitride, was checked. As a rough test of energies, one molecule's ligand exchanges in r²SCAN+rVV10 released this share of a whole cycle's measured heat, which includes the film's condensation: 72% for Al₂O₃. These checks, and any counts of repeated searches, are from calculations in our DFT code, another code. On our DFT code's structures for 81 cases, VASP's barriers and energies differed from that code's by a mean 0.016 eV in r²SCAN+rVV10 (1.4% of their mean size), by 0.009 eV or less in HSE06-D3(BJ) and RPBE (under 1%), and by 0.031 eV in rev-vdW-DF2 (3%). In the 38 quickest of 64 cases that were repeated whole, r²SCAN+rVV10's values differed by a median 0.013 eV (1%). But three of those searches ended with another path or site, and had values up to fourfold, or 1.5 eV, apart.", "In 97 random steps of this kind, searched with one potential, a second search with twice the tries found a path more than 0.1 eV lower, or one with no barrier, in 16, where barriers averaged 0.9 eV. Three slower ones hadn't ended, and neither search can find a mechanism that wasn't among its routes.", "In our DFT code, a finer k-mesh moved barriers and reaction energies by under 0.01 eV on average (under 1%), and by 0.17 eV at most.", "Energies are electronic ones, extrapolated to no smearing, with no zero-point, thermal or entropy terms and no spin–orbit coupling. They hold for this slab and coverage, and the slab's size wasn't varied for this case."], "reacting_bonds": {"site_and_mechanism": "at an OH bonded to one Ga, with that group's own hydrogen", "bonds_to_form": ["H102–H108", "Si106–O66"], "bonds_to_break": ["O66–H102", "Si106–H108"]}, "outcome": "Two saddles were found on the path.", "values": [{"quantity": "barrier", "definition": "The energy of saddle 1 less that of the adsorbed complex. It's the path's largest rise from a minimum to a later saddle. The path itself starts 0.12 eV above the latter, and no barrier between those two was calculated.", "eV": {"r²SCAN+rVV10": 0.8, "HSE06-D3(BJ)": 0.89, "rev-vdW-DF2": 0.87, "RPBE": 1.3}, "agreement": "The slab's 3 methods with dispersion span 0.09 eV, or 11% of r²SCAN+rVV10's value.", "zero_point_term_to_add_eV": {"r²SCAN+rVV10": 0.04}}, {"quantity": "saddle's energy from the gas", "definition": "The energy of saddle 1 less that of the reactants apart. It's negative where the saddle lies below the gas's level.", "eV": {"r²SCAN+rVV10": 0.42, "HSE06-D3(BJ)": 0.46, "rev-vdW-DF2": 0.55, "RPBE": 1.45}, "agreement": "The slab's 3 methods with dispersion agree on the sign, and span 0.13 eV, or 31% of r²SCAN+rVV10's value. RPBE, without dispersion, has the same sign as r²SCAN+rVV10.", "zero_point_term_to_add_eV": {"r²SCAN+rVV10": 0.08}}, {"quantity": "reverse barrier", "definition": "The energy of saddle 1 less that of the path's end. It's the largest such rise on the way back from the path's end.", "eV": {"r²SCAN+rVV10": 1.47, "HSE06-D3(BJ)": 1.49, "rev-vdW-DF2": 1.55, "RPBE": 2.06}, "agreement": "The slab's 3 methods with dispersion span 0.08 eV, or 5% of r²SCAN+rVV10's value.", "zero_point_term_to_add_eV": {"r²SCAN+rVV10": 0.16}}, {"quantity": "largest rise", "definition": "Each method's own largest rise from one state to a later one, between the reactants and the products, among the states that it calculated. In r²SCAN+rVV10 it's from the adsorbed complex to saddle 1.", "eV": {"r²SCAN+rVV10": 0.8, "HSE06-D3(BJ)": 0.89, "rev-vdW-DF2": 0.87, "RPBE": 1.45}, "agreement": "The slab's 3 methods with dispersion span 0.09 eV, or 11% of r²SCAN+rVV10's value.", "zero_point_term_to_add_eV": {"r²SCAN+rVV10": 0.04}}, {"quantity": "adsorption energy", "definition": "The energy of the adsorbed complex less that of the reactants apart. It's negative where the gas binds, before it reacts. Places near the reacting sites were searched, and DFT also began from the lowest pose of a separate search over the whole face.", "eV": {"r²SCAN+rVV10": -0.38, "HSE06-D3(BJ)": -0.42, "rev-vdW-DF2": -0.33, "RPBE": 0.15}, "agreement": "The slab's 3 methods with dispersion agree on the sign, and span 0.09 eV, or 24% of r²SCAN+rVV10's value. RPBE, without dispersion, has the opposite sign to r²SCAN+rVV10.", "zero_point_term_to_add_eV": {"r²SCAN+rVV10": 0.04}}, {"quantity": "reaction energy", "definition": "The energy of the products apart less that of the reactants apart. It's negative where the step releases energy. The surface after was relaxed from this path's end, and may not be in its lowest form.", "eV": {"r²SCAN+rVV10": -1.05, "HSE06-D3(BJ)": -1.05, "rev-vdW-DF2": -1.0, "RPBE": -0.61}, "agreement": "The slab's 3 methods with dispersion agree on the sign, and span 0.05 eV, or 5% of r²SCAN+rVV10's value. RPBE, without dispersion, has the same sign as r²SCAN+rVV10.", "zero_point_term_to_add_eV": {"r²SCAN+rVV10": -0.15}}, {"quantity": "reaction energy before anything leaves", "definition": "The energy of the path's end less that of the reactants apart.", "eV": {"r²SCAN+rVV10": -1.05, "HSE06-D3(BJ)": -1.03, "rev-vdW-DF2": -1.0, "RPBE": -0.61}, "agreement": "The slab's 3 methods with dispersion agree on the sign, and span 0.05 eV, or 5% of r²SCAN+rVV10's value. RPBE, without dispersion, has the same sign as r²SCAN+rVV10.", "zero_point_term_to_add_eV": {"r²SCAN+rVV10": -0.08}}, {"quantity": "desorption energy of what leaves", "definition": "The energy of the products apart less that of the path's end. It includes the surface's relaxation afterwards, and no barrier to it was searched for.", "eV": {"r²SCAN+rVV10": 0.0, "HSE06-D3(BJ)": -0.02, "rev-vdW-DF2": 0.0, "RPBE": 0.0}, "agreement": "The slab's 3 methods with dispersion span 0.02 eV.", "zero_point_term_to_add_eV": {"r²SCAN+rVV10": -0.07}}], "rate_constants": {"about": "log₁₀ of rates in s⁻¹ over one saddle at one site, by harmonic transition-state theory. Each takes its method's energies, and r²SCAN+rVV10's quantum vibrations of the atoms that the zero-point terms cover, with those under 50 cm⁻¹ raised to that. The spread is that of the methods with dispersion. It isn't the whole error, since tunnelling, other paths, anharmonic motion and the other atoms' entropy are left out. None is given where a barrier is too low for the theory, or from a molecule that the method binds by under 3kT. They haven't been checked against measurements, and aren't rates of growth or etching.", "tables": [{"of": "From the gas over saddle 1. It's for a free site and an ideal gas at 1 Torr, and holds while adsorbed molecules mostly desorb again. None is given where they would mostly fill the site.", "rates": [{"celsius": 100, "log10_per_second": {"r²SCAN+rVV10": -4.8, "HSE06-D3(BJ)": -5.4, "rev-vdW-DF2": -6.5, "RPBE": -18.7}, "spread_in_decades": 1.7}, {"celsius": 200, "log10_per_second": {"r²SCAN+rVV10": -3.4, "HSE06-D3(BJ)": -3.9, "rev-vdW-DF2": -4.8, "RPBE": -14.4}, "spread_in_decades": 1.4}, {"celsius": 300, "log10_per_second": {"r²SCAN+rVV10": -2.5, "HSE06-D3(BJ)": -2.9, "rev-vdW-DF2": -3.6, "RPBE": -11.6}, "spread_in_decades": 1.1}, {"celsius": 400, "log10_per_second": {"r²SCAN+rVV10": -1.8, "HSE06-D3(BJ)": -2.2, "rev-vdW-DF2": -2.8, "RPBE": -9.6}, "spread_in_decades": 1.0}]}, {"of": "From the adsorbed complex over saddle 1. The molecule can desorb instead, so this doesn't rank gases by how readily they react.", "rates": [{"celsius": 100, "log10_per_second": {"r²SCAN+rVV10": -0.1, "HSE06-D3(BJ)": -1.4, "rev-vdW-DF2": -1.2, "RPBE": null}, "spread_in_decades": 1.3}, {"celsius": 200, "log10_per_second": {"r²SCAN+rVV10": 2.1, "HSE06-D3(BJ)": 1.1, "rev-vdW-DF2": 1.3, "RPBE": null}, "spread_in_decades": 1.0}, {"celsius": 300, "log10_per_second": {"r²SCAN+rVV10": 3.6, "HSE06-D3(BJ)": 2.8, "rev-vdW-DF2": 2.9, "RPBE": null}, "spread_in_decades": 0.8}, {"celsius": 400, "log10_per_second": {"r²SCAN+rVV10": 4.6, "HSE06-D3(BJ)": 3.9, "rev-vdW-DF2": 4.0, "RPBE": null}, "spread_in_decades": 0.7}]}]}, "notes": ["A separate search over sites and conformers found no product of this equation alone that lies more than 0.05 eV below this path's.", "HSE06-D3(BJ)'s exact exchange is on VASP's coarser grid (PRECFOCK = Fast). "], "states": {"about": "All of these are r²SCAN+rVV10's, unless a key names another method. An atom's number is its place in the cell, and a bonded neighbour is any atom within about 1.3 times the sum of the covalent radii, which at a saddle can be a mere contact. Energies count from the surface before the step, with any arriving gas far away. An imaginary wavenumber is from DFT's curvature along a direction that the optimiser's model gave, so its size is roughly a lower limit. Stiff vibrations are the harmonic ones above 1300 cm⁻¹, of the atoms around the reacting bonds alone. A slab's gap and edges are those of the whole thin slab at its k-points, surface states and underside included, so they aren't the material's own. Where a molecule has no bound empty level, its LUMO is a state of its box. The dipole is the whole cell's, and is positive where its positive end is on top. Bader's charges are from VASP's smooth valence density, in basins that critic2 found, and in tests lay up to 0.23 e from those of our DFT code (about 6% of Si's, and 10% of H's). ", "in_order": [{"state": "the surface before the step", "is": "a minimum", "lengths_Å": {"O66–H102": 0.97}, "stiff_vibrations_per_cm": [3694], "bonded_neighbours_Å": {"O66": "H102 0.97, Ga81 1.79", "H102": "O66 0.97"}, "bader_charges_e": {"O66": -1.27, "H102": 0.64}, "gap_eV": {"r²SCAN+rVV10": 1.87, "HSE06-D3(BJ)": 3.0}, "band_edges_from_the_vacuum_eV": {"r²SCAN+rVV10": {"highest_filled": -5.87, "lowest_empty": -4.0}, "HSE06-D3(BJ)": {"highest_filled": -6.69, "lowest_empty": -3.68}}, "dipole_e_Å": -0.35}, {"state": "the arriving gas", "is": "a molecule of SiH₄", "lengths_Å": {"Si106–H108": 1.48}, "stiff_vibrations_per_cm": [2233, 2242, 2243, 2244], "bonded_neighbours_Å": {"Si106": "H107 1.48, H109 1.48, H108 1.48, H110 1.48", "H108": "Si106 1.48"}, "bader_charges_e": {"Si106": 2.6, "H108": -0.65}, "homo_lumo_gap_eV": {"r²SCAN+rVV10": 8.76, "HSE06-D3(BJ)": 9.01}}, {"state": "the adsorbed complex", "is": "a minimum off the path, the lowest that was found with the gas whole, which may lie at another site", "energy_eV": -0.38, "lengths_Å": {"Si106–H108": 1.48, "H109–Ga70": 2.46, "Si106–Ga70": 3.58}, "stiff_vibrations_per_cm": [2197, 2215, 2234, 2293, 3731], "bonded_neighbours_Å": {"Ga70": "O79 1.83, O77 1.86, O56 1.89, O74 1.89", "Si106": "H107 1.47, H108 1.48, H109 1.48, H110 1.49", "H108": "Si106 1.48", "H109": "Si106 1.48"}, "bader_charges_e": {"Ga70": 1.89, "Si106": 2.6, "H108": -0.65, "H109": -0.65, "sum over the atoms from the gas": 0.02}, "gap_eV": {"r²SCAN+rVV10": 1.86, "HSE06-D3(BJ)": 3.0}, "dipole_e_Å": -0.33}, {"state": "the path's start", "is": "a minimum", "energy_eV": -0.25, "lengths_Å": {"H102–H108": 3.09, "Si106–O66": 2.66, "O66–H102": 0.96, "Si106–H108": 1.49}}, {"state": "saddle 1", "is": "a saddle", "energy_eV": 0.42, "lengths_Å": {"H102–H108": 1.9, "Si106–O66": 1.86, "O66–H102": 0.98, "Si106–H108": 1.62}, "angles_deg": {"O66–H102–H108": 93, "Si106–H108–H102": 82, "H102–O66–Si106": 106, "H108–Si106–O66": 77}, "stiff_vibrations_per_cm": [1706, 2087, 2139, 2165, 3514], "bonded_neighbours_Å": {"O66": "H102 0.98, Si106 1.86, Ga81 1.90", "H102": "O66 0.98", "Si106": "H109 1.49, H107 1.50, H110 1.50, H108 1.62, O66 1.86", "H108": "Si106 1.62, Ga65 1.85"}, "bader_charges_e": {"O66": -1.39, "H102": 0.65, "Si106": 2.7, "H108": -0.62}, "gap_eV": {"r²SCAN+rVV10": 1.77, "HSE06-D3(BJ)": 2.87}, "dipole_e_Å": -0.31, "other_bonds_since_the_reactants": "Ga65–H108 formed"}, {"state": "intermediate 1", "is": "a minimum", "energy_eV": 0.38, "lengths_Å": {"H102–H108": 1.82, "Si106–O66": 1.77, "O66–H102": 0.99, "Si106–H108": 1.77}, "other_bonds_since_the_reactants": "Ga65–H108 formed"}, {"state": "saddle 2", "is": "a saddle", "energy_eV": 0.39, "lengths_Å": {"H102–H108": 1.7, "Si106–O66": 1.74, "O66–H102": 0.99, "Si106–H108": 2.06}, "angles_deg": {"O66–H102–H108": 110, "Si106–H108–H102": 72, "H102–O66–Si106": 107, "H108–Si106–O66": 72}, "stiff_vibrations_per_cm": [1573, 2180, 2225, 2282, 3250], "bonded_neighbours_Å": {"O66": "H102 0.99, Si106 1.74, Ga81 1.94", "H102": "O66 0.99", "Si106": "H107 1.47, H109 1.48, H110 1.49, O66 1.74", "H108": "Ga65 1.68"}, "bader_charges_e": {"O66": -1.45, "H102": 0.67, "Si106": 2.7, "H108": -0.48}, "gap_eV": {"r²SCAN+rVV10": 1.79, "HSE06-D3(BJ)": 2.91}, "dipole_e_Å": -0.16, "other_bonds_since_the_reactants": "Ga65–H108 formed"}, {"state": "the path's end", "is": "a minimum", "energy_eV": -1.05, "lengths_Å": {"H102–H108": 0.75, "Si106–O66": 1.63, "O66–H102": 2.74, "Si106–H108": 3.95}, "stiff_vibrations_per_cm": [2170, 2193, 2200, 4259], "bonded_neighbours_Å": {"O66": "Si106 1.63, Ga81 1.79", "H102": "H108 0.75", "Si106": "H109 1.49, H107 1.49, H110 1.49, O66 1.63", "H108": "H102 0.75"}, "bader_charges_e": {"O66": -1.48, "H102": -0.01, "Si106": 2.79, "H108": 0.0}, "gap_eV": {"r²SCAN+rVV10": 1.83, "HSE06-D3(BJ)": 2.97}, "dipole_e_Å": -0.46}, {"state": "the surface after the step", "is": "a minimum", "lengths_Å": {"Si106–O66": 1.62}, "stiff_vibrations_per_cm": [2122, 2162, 2230], "bonded_neighbours_Å": {"O66": "Si106 1.62, Ga81 1.79", "Si106": "H110 1.48, H107 1.49, H109 1.50, O66 1.62"}, "bader_charges_e": {"O66": -1.48, "Si106": 2.79}, "gap_eV": {"r²SCAN+rVV10": 1.83, "HSE06-D3(BJ)": 2.96}, "band_edges_from_the_vacuum_eV": {"r²SCAN+rVV10": {"highest_filled": -5.89, "lowest_empty": -4.06}, "HSE06-D3(BJ)": {"highest_filled": -6.71, "lowest_empty": -3.74}}, "dipole_e_Å": -0.39}, {"state": "the leaving gas", "is": "a molecule of H₂", "lengths_Å": {"H102–H108": 0.74}, "stiff_vibrations_per_cm": [4390], "bonded_neighbours_Å": {"H102": "H108 0.74", "H108": "H102 0.74"}, "bader_charges_e": {"H102": 0.0, "H108": 0.0}, "homo_lumo_gap_eV": {"r²SCAN+rVV10": 10.86, "HSE06-D3(BJ)": 11.46}}]}, "structures": {"about": "Positions in Å of the reacting groups and the atoms that hold them, with the vacuum along +z. The slab is periodic in its plane, so two bonded atoms may be printed a cell apart. The minima and saddles are r²SCAN+rVV10's.", "the path's start": "Ga65 4.72 3.23 14.79; O66 7.48 5.89 18.14; Ga81 8.57 6.37 16.78; H102 7.64 4.99 18.45; Si106 4.97 5.99 17.28; H107 3.55 5.95 16.79; H108 5.76 5.61 16.08; H109 5.02 4.94 18.32; H110 5.23 7.35 17.76", "saddle 1": "Ga65 4.72 3.34 14.92; O66 6.96 5.35 17.12; Ga81 8.46 6.32 16.46; H102 6.93 4.48 16.68; Si106 5.21 5.98 17.10; H107 4.21 6.63 16.19; H108 5.15 4.72 16.08; H109 4.47 5.29 18.20; H110 5.80 7.21 17.72", "saddle 2": "Ga65 4.68 3.38 15.00; O66 6.92 5.36 17.02; Ga81 8.49 6.32 16.41; H102 6.70 4.61 16.41; Si106 5.41 6.07 17.50; H107 4.67 6.81 16.46; H108 5.02 4.59 16.13; H109 4.59 5.18 18.34; H110 6.03 7.07 18.41", "the path's end": "Ga65 4.73 3.24 14.78; O66 7.32 5.79 17.84; Ga81 8.52 6.36 16.65; H102 5.06 6.18 16.37; Si106 6.66 6.54 19.13; H107 5.19 6.68 18.95; H108 4.84 6.05 15.66; H109 6.90 5.74 20.36; H110 7.25 7.89 19.34"}, "run_times": ["search for the step's paths with the learned potential PET-MAD and D3(BJ), 2 runs (110 atoms): 3,755 to 10,195 s each on 16 vCPUs (AMD EPYC).", "first guesses at the step's saddles with the learned potential PET-MAD and D3(BJ), 2 runs (110 atoms): 319 to 572 s each on 16 vCPUs (AMD EPYC).", "searches for saddles and their ends with a learned potential, and not DFT, 6 runs (110 atoms): 16 to 256 s each on one shared H100.", "turning groups about their bonds, with no energies, 2 runs: 3 s each on 4 vCPUs (AMD EPYC).", "relaxations with a learned potential, and not DFT, 3 runs (108 to 110 atoms): 12 to 39 s each on one shared H100.", "checks of the proposed structures with the learned potential PET-MAD and D3(BJ), 3 runs (110 atoms): 43 to 167 s each on 8 vCPUs (AMD EPYC, Intel Xeon).", "r²SCAN+rVV10 relaxation in VASP, with the learned potential PET-MAD choosing the steps, 16 runs (105 to 110 atoms): 792 to 3,153 s each on 32 vCPUs (AMD EPYC, Intel Xeon).", "r²SCAN+rVV10 single point in VASP, after a rough start in RPBE, 27 runs (105 to 110 atoms): 556 to 1,772 s each on 32 vCPUs (AMD EPYC, Intel Xeon).", "r²SCAN+rVV10 relaxation of a molecule in VASP, with the learned potential PET-MAD choosing the steps, 2 runs (2 to 5 atoms): 46 to 155 s each on 8 vCPUs (AMD EPYC, Intel Xeon).", "r²SCAN+rVV10 single point of a molecule in VASP, after a rough start in RPBE, 3 runs (2 to 5 atoms): 72 to 141 s each on 8 vCPUs (AMD EPYC, Intel Xeon).", "r²SCAN+rVV10 search for saddles and their ends in VASP, with the learned potential PET-MAD choosing the steps, 2 runs (110 atoms): 26,754 to 86,418 s each on 32 vCPUs (Intel Xeon).", "search for the lowest product with the learned potential PET-MAD and D3(BJ) (110 atoms): 501 s on 16 vCPUs (AMD EPYC).", "relaxations with the learned potential PET-MAD and D3(BJ) (108 atoms): 195 s on 16 vCPUs (AMD EPYC).", "rev-vdW-DF2 single point of a molecule in VASP, after a rough start in RPBE, 3 runs (2 to 5 atoms): 36 to 52 s each on 8 vCPUs (AMD EPYC, Intel Xeon).", "RPBE single point of a molecule in VASP, after a rough start in RPBE, 3 runs (2 to 5 atoms): 14 to 25 s each on 8 vCPUs (AMD EPYC, Intel Xeon).", "HSE06-D3(BJ) single point of a molecule in VASP, after a rough start in RPBE, 3 runs (2 to 5 atoms): 25 to 36 s each on 8 vCPUs (AMD EPYC, Intel Xeon).", "rev-vdW-DF2 single point in VASP, after a rough start in RPBE, 9 runs (105 to 110 atoms): 635 to 1,052 s each on 16 vCPUs (AMD EPYC, Intel Xeon).", "RPBE single point in VASP, after a rough start in RPBE, 9 runs (105 to 110 atoms): 331 to 589 s each on 16 vCPUs (AMD EPYC, Intel Xeon).", "HSE06-D3(BJ) single point in VASP, after a rough start in RPBE, 9 runs (105 to 110 atoms): 964 to 1,723 s each on 32 vCPUs (AMD EPYC, Intel Xeon).", "r²SCAN+rVV10 force constants by finite differences in VASP, 9 runs (105 to 110 atoms): 4,204 to 24,400 s each on 32 vCPUs (AMD EPYC, Intel Xeon).", "r²SCAN+rVV10 force constants by finite differences in VASP, 3 runs (2 to 5 atoms): 250 to 899 s each on 8 vCPUs (AMD EPYC, Intel Xeon).", "r²SCAN+rVV10 relaxation in VASP, by a preconditioned L-BFGS, 6 runs (105 to 108 atoms): 2,221 to 9,344 s each on 32 vCPUs (AMD EPYC, Intel Xeon).", "r²SCAN+rVV10 relaxation of a molecule in VASP, by a preconditioned L-BFGS (2 atoms): 95 s on 8 vCPUs (AMD EPYC)."]}